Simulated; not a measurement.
{"step": "NH3* → NH2* + H*", "covered_by": "hfac*, 2 in the cell, or 1.3 a nm²", "abbreviations": {"hfac": "hexafluoroacetylacetonate, C5HO2F6"}, "face": "Ru(0001)", "about": "Part of a network of reactions for the thermal atomic layer deposition of Ru on itself. The slab was cut from the crystal at rev-vdW-DF2's lattice (a = 2.711, c = 4.276 Å), and is 6.4 Å thick, with its lowest 50% of atoms held. In rev-vdW-DF2's tests of this slab with Cl, CO and an adatom, a finer k-mesh than the energies' moved an energy of adsorption by up to 0.01 eV (0.5%), a wider cell (where the site was the same) by 0.01 eV (0.6%), and more held layers by 0.07 eV (3.3%), where the percentages are of those energies' mean size.", "method": "Plane-wave PAW DFT in our DFT code. rev-vdW-DF2 made the structures and vibrations, from starts that learned potentials proposed, and r²SCAN+rVV10, optB88-vdW and RPBE are single points on those structures. optB88-vdW is close kin to rev-vdW-DF2, so their agreement shows little. RPBE has no dispersion, so it binds large fragments too weakly, to the slab and to each other. A star marks what is adsorbed. Energies are electronic, with no zero-point energy unless they say so. PET-MAD ran with D3 dispersion. The slab is Ru100, with its lowest 50 atoms held, in a cell of 1.59 nm² by 25 Å, with a dipole correction. Its k-mesh is 2×2 shifted for structures and 3×3 shifted for energies, which are extrapolated from a Gaussian smearing of 0.2 eV. Each energy had a search for lower electronic states. rev-vdW-DF2's also tested for a magnet, and the other methods have spin only where it found one. In a bond or a structure the slab's atoms are marked (s) and the layer's (l), and z is from the slab's highest atom under the layer alone. Atoms count as bonded within 1.22 times the sum of their covalent radii plus 0.1 Å, and hollows of different stacking aren't told apart. Wavenumbers are with the slab held still, so by the reduced mass the stretch of a bond to one of its atoms is too low, by up to about half where that atom is much the lighter. The layer is held still too, so the stretch of a heavy atom's bond to one of its light atoms can be several times too low. The layer's copies are spectators, and whatever the equation names is added to them. Every structure has that same count, which stay whole on the slab but are arranged anew, and its energy is taken against the layer alone, as its own search arranged it, which needn't be the lowest way. What is added can squeeze the spectators into the rest of a small cell, which can cost more than on a wide face at this coverage. Only a metal atom that is added, bare or in a complex, may bond to spectators, and not if one of its ligands is their like. Any other bond to one counts as another species, and so as another step. Whether such a layer would form, or last at a process's temperature, isn't tested here. Each reactant and product is at its lowest found, in a cell of its own with the whole layer.", "the_layer_alone_in_rev-vdW-DF2": {"copies_by_their_bonds": {"C to 1 Ru (×2); C to 2 Ru; O to 2 Ru (×2)": 2}}, "search": "The learned potential PET-MAD began 18 scans and 40 guesses with the bonds half made, tried tops in 112 further arrangements of the spectators, and refined the lowest. DFT tried 3 of its lowest paths, and a lower one may exist. Moves between sites, of the spectators too, are taken to be faster than the step.", "known_errors": ["Against 15 barriers of small molecules on Ru, Rh, Ir and NiAl, derived from measurements (three are those of functionals that match molecular beams, one of them RPBE), the mean absolute error was 0.41 eV (46% of the mean size) in rev-vdW-DF2, 0.50 (55%) in r²SCAN+rVV10, 0.35 (39%) in optB88-vdW and 0.16 (18%) in RPBE. On average rev-vdW-DF2 put the 7 from the gas 0.56 eV (77%) too low, the 5 splittings on the surface 0.29 eV (31%) too low and the 3 recombinations 0.28 eV (22%) too high. In rev-vdW-DF2, 29 differences between them of over 0.2 eV (0.87 on average) were 58% off, and 86% had the right sign. So rev-vdW-DF2 missed our pass mark (0.2 eV and 25%, with differences under 50% off and 85% right in sign). RPBE met it. Trends between faces are barely tested. No measured case had a halogen, a precursor or a large ligand, or was on Mo or a silicide.", "That check is of clean faces. Among spectators only two values were checked, water's binding among O on Ru and CO's barrier to burning among O on Rh (with 0.44 of a layer, against the measured 0.5), and the mean absolute error was 0.18 eV (20% of the mean size) in rev-vdW-DF2, 0.33 (37%) in r²SCAN+rVV10, 0.18 (21%) in optB88-vdW and 0.27 (30%) in RPBE. These are too few for a pass.", "A lower arrangement may exist. A fragment that is no step's reactant has seldom had such a start.", "Of 161 random states and tops on covered faces, a search twice as long from another seed found one lower by over 0.1 eV for 29 (18%), by 1.12 eV at most, and only a higher one for 25. It found one for 1 of the 2 that had none.", "In 14 random cases with no spin in the narrower cells, VASP's r²SCAN+rVV10 gave the saddles' heights over their two ends within 0.008 eV of this program's on average (1.0% of their mean size), and 0.04 eV at worst."], "outcome": "The top is a saddle that was converged on DFT's forces, with a negative curvature along its mode. DFT relaxations from its two sides gave the structures before and after it. Those could stop at 0.05 eV/Å, so either may be a shelf and no true minimum.", "top_above_the_reactants_eV": {"covered": {"rev-vdW-DF2": 1.56, "r²SCAN+rVV10": 1.67, "optB88-vdW": 1.58, "RPBE": 1.58, "range": "0.11 eV, 7% of their mean size (0.11 eV without RPBE)"}, "clean": {"rev-vdW-DF2": 1.21, "r²SCAN+rVV10": 1.24, "optB88-vdW": 1.27, "RPBE": 1.36}}, "top_above_the_free_molecule_eV": {"covered": {"rev-vdW-DF2": -0.09, "r²SCAN+rVV10": -0.1, "optB88-vdW": -0.07, "RPBE": 0.65, "range": "0.75 eV, 330% of their mean size (0.03 eV without RPBE)", "signs": "differ, but only by RPBE's"}, "clean": {"rev-vdW-DF2": 0.03, "r²SCAN+rVV10": -0.06, "optB88-vdW": 0.1, "RPBE": 0.72}}, "top_above_the_products_eV": {"covered": {"rev-vdW-DF2": 1.32, "r²SCAN+rVV10": 1.48, "optB88-vdW": 1.29, "RPBE": 1.24, "range": "0.24 eV, 18% of their mean size (0.19 eV without RPBE)"}, "clean": {"rev-vdW-DF2": 1.39, "r²SCAN+rVV10": 1.48, "optB88-vdW": 1.39, "RPBE": 1.38}}, "reaction_energy_eV": {"covered": {"rev-vdW-DF2": 0.24, "r²SCAN+rVV10": 0.19, "optB88-vdW": 0.29, "RPBE": 0.34, "range": "0.15 eV, 57% of their mean size (0.10 eV without RPBE)", "signs": "agree"}, "clean": {"rev-vdW-DF2": -0.18, "r²SCAN+rVV10": -0.24, "optB88-vdW": -0.12, "RPBE": -0.01}}, "rise_of_the_top_from_the_clean_face_eV": {"rev-vdW-DF2": -0.12, "r²SCAN+rVV10": -0.03, "optB88-vdW": -0.17, "RPBE": -0.08, "range": "0.14 eV, of values near zero (0.14 eV without RPBE)", "signs": "too near zero to tell"}, "rates": {"about": "By transition-state theory, at kT/h over the highest in free energy of the top and the two sides, with no tunnelling, diffusion or count of equivalent paths. Where two fragments meet, a constant is per site, and is to be multiplied by both coverages. The adsorbate's atoms vibrate harmonically on a rigid slab, with imaginary modes and those under 50 cm⁻¹ raised to that, which understates the entropy of what is loosely bound. They leave out the layer's own vibrations and the entropy of its arrangements.", "°C": [200, 300, 400], "forward": {"rev-vdW-DF2_zero_point_change_to_the_top_eV": -0.27, "rev-vdW-DF2_prefactor_over_the_top_at_300_°C_per_s": "2.1e+13", "log10_rate_constant_per_s": {"rev-vdW-DF2": [-0.5, 2.0, 3.8], "r²SCAN+rVV10": [-1.6, 1.1, 3.0], "optB88-vdW": [-0.7, 1.8, 3.6], "RPBE": [-0.7, 1.8, 3.6], "range": [1.1, 0.9, 0.8], "range_without_RPBE": [1.1, 0.9, 0.8]}}, "backward": {"rev-vdW-DF2_zero_point_change_to_the_top_eV": -0.09, "rev-vdW-DF2_prefactor_over_the_top_at_300_°C_per_s": "3.9e+13", "log10_rate_constant_per_s": {"rev-vdW-DF2": [0.4, 2.8, 4.5], "r²SCAN+rVV10": [-1.3, 1.4, 3.3], "optB88-vdW": [0.8, 3.1, 4.7], "RPBE": [1.3, 3.5, 5.1], "range": [2.6, 2.1, 1.8], "range_without_RPBE": [2.1, 1.7, 1.4]}}, "from_the_gas": {"about": "Of an ideal gas that is trapped at every collision, and then either leaves or takes this step, on 15 sites a nm². It assumes a free way to where the path begins, which may be a ready hole in the layer, so the real chance may be orders of magnitude lower.", "collisions_per_site_and_s_at_10_Pa": [20000.0, 18000.0, 16000.0], "log10_chance_per_collision_if_the_way_in_is_free": {"rev-vdW-DF2": [-0.7, -0.9, -1.1], "r²SCAN+rVV10": [-0.6, -0.9, -1.1], "optB88-vdW": [-0.8, -1.1, -1.3], "RPBE": [-8.4, -7.4, -6.6], "range": [7.8, 6.5, 5.5], "range_without_RPBE": [0.2, 0.2, 0.2]}}}, "in_rev-vdW-DF2": {"apart": {"NH3*": "N to 1 Ru", "H*": "H to 3 Ru", "NH2*": "N to 2 Ru"}, "along_the_path": {"before": {"eV_against_the_top_on_the_structures_mesh": -1.51, "parting_N1–H2_Å": 1.02, "bonded": "N to 1 Ru"}, "top": {"eV_against_the_top_on_the_structures_mesh": 0.0, "parting_N1–H2_Å": 1.63, "bonded": "N to 1 Ru; H to 2 Ru"}, "after": {"eV_against_the_top_on_the_structures_mesh": -1.39, "parting_N1–H2_Å": 4.38, "bonded": "N to 2 Ru; H to 3 Ru"}}, "at_the_top": {"bonds_to_the_slab_Å": {"N1–Ru(s)": [2.02], "H2–Ru(s)": [1.93, 1.94]}, "own_bonds_Å": {"N1–H3": 1.03, "N1–H4": 1.03}, "bader_charge_e": -0.17, "bader_charges_e": {"N1": -0.98, "H2": -0.01, "H3": 0.42, "H4": 0.4}, "work_function_eV": {"the_layer_alone": 5.59, "with_it": 5.47}, "wavenumbers_cm-1": "1092i 83 186 483 502 604 721 755 891 1458 3304 3432", "to_the_nearest_spectators_Å": ["H3–O(l) 2.09", "H4–O(l) 2.38"], "structure_Å": "N1 0.00 0.00 1.86; H2 1.21 -0.89 1.23; H3 0.43 0.78 2.37; H4 -0.52 -0.64 2.46; Ru(s) -0.48 0.14 -0.10; Ru(s) 2.23 0.09 -0.09; Ru(s) 0.86 -2.25 -0.08; O(l) 1.10 2.70 1.88; O(l) -2.68 -1.21 1.66"}}, "notes": ["Some of the clean face's values are from a cell of another width."], "doubts": ["The barrier to getting through the layer from the gas has no estimate here, and may be what limits this step."], "run_times": ["a search for a fragment's layers with the learned potential PET-MAD (212 atoms): 6,185 s on 16 vCPUs (AMD EPYC).", "anneals by molecular dynamics, and relaxations with a learned potential, and not DFT (128 atoms): 89 s on one shared H100.", "relaxations with a learned potential, and not DFT (128 atoms): 2 s on one shared H100.", "rev-vdW-DF2 relaxation of a slab in our DFT code, 4 runs (128 atoms): 179 to 399 s each on 16 vCPUs (AMD EPYC, Intel Xeon).", "a run of our DFT code that needed more memory, 2 runs (128 to 132 atoms): 363 to 1,077 s each on 16 vCPUs (AMD EPYC, Intel Xeon).", "rev-vdW-DF2 single point on a slab in our DFT code, with a search for lower electronic states, 2 runs (128 to 132 atoms): 447 to 593 s each on 32 vCPUs (AMD EPYC, Intel Xeon).", "a search for a fragment's poses with the learned potential PET-MAD (104 atoms): 155 s on 16 vCPUs (Intel Xeon).", "a search for a step's saddles with the learned potential PET-MAD, 2 runs (104 to 132 atoms): 928 to 2,161 s each on 16 vCPUs (AMD EPYC, Intel Xeon).", "a search for a fragment's poses among spectators with the learned potential PET-MAD (132 atoms): 521 s on 16 vCPUs (Intel Xeon).", "rev-vdW-DF2 search for a saddle and its ends in our DFT code, with the learned potential PET-MAD choosing the steps (132 atoms): 5,461 s on 16 vCPUs (Intel Xeon).", "rev-vdW-DF2 single point on a slab in our DFT code, with a search for lower electronic states, 2 runs (128 atoms): 69 to 893 s each on 16 vCPUs (AMD EPYC).", "r²SCAN+rVV10 single point on a slab in our DFT code, with a search for lower electronic states, 2 runs (128 to 132 atoms): 574 to 975 s each on 16 vCPUs (Intel Xeon).", "optB88-vdW single point on a slab in our DFT code, with a search for lower electronic states, 2 runs (128 to 132 atoms): 141 to 537 s each on 16 vCPUs (AMD EPYC, Intel Xeon).", "RPBE single point on a slab in our DFT code, with a search for lower electronic states, 2 runs (128 to 132 atoms): 119 to 351 s each on 16 vCPUs (AMD EPYC, Intel Xeon).", "rev-vdW-DF2 force constants of an adsorbate by finite differences in our DFT code (132 atoms): 879 s on 16 vCPUs (AMD EPYC)."]}